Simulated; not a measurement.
{"formula": "CaLaV2O6", "space_group": "Pm", "property": "electric field gradients and quadrupole couplings", "method": {"name": "r²SCAN+U (U = 1 eV on V)", "program": "dft", "known_error": "In our tests on 74 crystals, none a known magnet or with a U, 83 quadrupole couplings lay typically 10% from the measured ones, but small ones can be far off, and in four salts with nearly degenerate d orbitals Fe's Mössbauer splittings were mostly 1.6 to 3 times too large."}, "notes": ["The gradients are for atoms at rest. Vzz is the tensor's principal value of largest size. A coupling is the size of eQVzz/h, for the isotope's tabulated quadrupole moment Q (Stone, IAEA, INDC(NDS)-0833, 2021). A site's number counts its element's sites in the structure's order.", "The gradients are those of the magnetic state, whose order, uneven filling of the orbitals or slight distortion can give a site a gradient or an asymmetry that the structure's symmetry forbids. Where it makes a site's atoms differ, the largest is given. An NQR line leaves out the hyperfine field of that order, which would split it.", "The remaining notes are on the crystal's structure and ground state.", "In our tests on oxides, the gap in r²SCAN with a U missed measured ones by 0.5 eV on average, and was about as often too wide as too narrow.", "r²SCAN+U can choose the wrong magnetic order, or give one to a crystal that really has none.", "With a U, an order of the d orbitals can distort a crystal far more than it really does."], "caution": "Some of these results are doubtful; see the notes after them.", "values": {"sites": {"Ca1": {"Vzz_1e21_V_per_m2": -2.32, "asymmetry": 0.31, "isotope": "43Ca", "quadrupole_coupling_size_MHz": 2.28, "highest_NQR_line_MHz": 0.485}, "Ca2": {"Vzz_1e21_V_per_m2": -1.63, "asymmetry": 0.05, "isotope": "43Ca", "quadrupole_coupling_size_MHz": 1.61, "highest_NQR_line_MHz": 0.344}, "La1": {"Vzz_1e21_V_per_m2": -7.62, "asymmetry": 0.35, "isotope": "139La", "quadrupole_coupling_size_MHz": 38.0, "highest_NQR_line_MHz": 8.03}, "La2": {"Vzz_1e21_V_per_m2": -11.4, "asymmetry": 0.44, "isotope": "139La", "quadrupole_coupling_size_MHz": 56.8, "highest_NQR_line_MHz": 11.9}, "V1": {"Vzz_1e21_V_per_m2": 3.57, "asymmetry": 0.33, "Vzz_axis": "towards a neighbouring O", "isotope": "51V", "quadrupole_coupling_size_MHz": 4.49, "highest_NQR_line_MHz": 0.953}, "V2": {"Vzz_1e21_V_per_m2": -6.06, "asymmetry": 0.06, "Vzz_axis": "towards a neighbouring O", "isotope": "51V", "quadrupole_coupling_size_MHz": 7.63, "highest_NQR_line_MHz": 1.63}, "O1": {"Vzz_1e21_V_per_m2": 4.04, "asymmetry": 0.91, "isotope": "17O", "quadrupole_coupling_size_MHz": 2.5, "highest_NQR_line_MHz": 0.671}, "O2": {"Vzz_1e21_V_per_m2": 3.03, "asymmetry": 0.52, "isotope": "17O", "quadrupole_coupling_size_MHz": 1.88, "highest_NQR_line_MHz": 0.537}, "O3": {"Vzz_1e21_V_per_m2": -3.27, "asymmetry": 0.69, "isotope": "17O", "quadrupole_coupling_size_MHz": 2.02, "highest_NQR_line_MHz": 0.563}, "O4": {"Vzz_1e21_V_per_m2": 4.45, "asymmetry": 0.2, "isotope": "17O", "quadrupole_coupling_size_MHz": 2.76, "highest_NQR_line_MHz": 0.821}, "O5": {"Vzz_1e21_V_per_m2": 3.27, "asymmetry": 0.71, "isotope": "17O", "quadrupole_coupling_size_MHz": 2.02, "highest_NQR_line_MHz": 0.561}, "O6": {"Vzz_1e21_V_per_m2": 2.01, "asymmetry": 0.34, "isotope": "17O", "quadrupole_coupling_size_MHz": 1.24, "highest_NQR_line_MHz": 0.365}, "O7": {"Vzz_1e21_V_per_m2": -2.33, "asymmetry": 0.64, "isotope": "17O", "quadrupole_coupling_size_MHz": 1.44, "highest_NQR_line_MHz": 0.404}, "O8": {"Vzz_1e21_V_per_m2": 3.2, "asymmetry": 0.14, "isotope": "17O", "quadrupole_coupling_size_MHz": 1.98, "highest_NQR_line_MHz": 0.591}}}, "structure": {"cell": {"a": 5.438, "b": 7.734, "c": 5.446, "beta": 90.43}, "sites": [["Ca", "1a", 0, 0, 0], ["Ca", "1b", 0.498, 0.5, 0.5732], ["La", "1a", 0.4873, 0, 0.5085], ["La", "1b", 0.9886, 0.5, 0.0593], ["V", "2c", 0.4921, 0.2495, 0.035], ["V", "2c", 0.9913, 0.2503, 0.5349], ["O", "1a", 0.5691, 0, 0.0466], ["O", "1a", 0.9292, 0, 0.5543], ["O", "1b", 0.0637, 0.5, 0.5223], ["O", "1b", 0.4251, 0.5, 0.0178], ["O", "2c", 0.2042, 0.2101, 0.2514], ["O", "2c", 0.2816, 0.2179, 0.7659], ["O", "2c", 0.6928, 0.2865, 0.3103], ["O", "2c", 0.7715, 0.2851, 0.8138]], "relaxed_in": "r²SCAN+U (U = 1 eV on V)", "starting_structure": "a guess, made by putting other elements into another crystal's structure, and relaxing or resizing it with learned potentials"}, "ground_state": {"method": "r²SCAN+U", "program": "dft", "energy_above_hull_meV_per_atom": 0, "magnetic_order": "antiferromagnetic"}, "notes_on_the_results": {"notes": ["By Löwdin's projections, V1's d orbitals hold 3.21 electrons, and dxy + dx²−y² − (dxz + dyz)/2 − dz² is +0.51, with z along the axis of Vzz; V2's d orbitals hold 3.29 electrons, and dxy + dx²−y² − (dxz + dyz)/2 − dz² is −0.60, with z along the axis of Vzz. These counts move charge from anions to cations, so they compare only between sites with like neighbours, and to about 0.03 electron. A positive imbalance makes Vzz more positive, but uneven p orbitals, which aren't counted, often outweigh it.", "Where the asymmetry is near 1, Vzz's sign and axis say little.", "The remaining notes are on the crystal's structure and ground state.", "The crystal's structure is within 0.1 Å of space group Pmn2_1.", "The crystal's relaxation began in space group Pmn2_1 with 20 atoms in the primitive cell, and didn't keep that symmetry.", "The electrons with a U may settle in several states, and this is the lowest that a search found in this cell."]}, "run_times": {"this_property": ["r²SCAN+U single point with electric field gradients (40 atoms, 90 k-points, spin-polarised): 3.4 min on 16 vCPUs (AMD EPYC).", "r²SCAN+U single point (40 atoms, 90 k-points, spin-polarised): 4.7 min on 16 vCPUs (AMD EPYC).", "Together these used 2.1 vCPU-hours."]}}